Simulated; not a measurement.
{"material": "ScGa on InP(001)", "family": "metallic compounds on III–V and II–VI semiconductors", "design": {"semiconductor": "InP", "face": "(001)", "contact": "ScGa"}, "name": "ScGa on InP(001)", "semiconductor": "InP", "semiconductor_face": "(001)", "contact": "ScGa", "contact_structure": "relaxed from COD 2310243", "contact_space_group": "Cmcm", "spin": "none, so any magnetic order is left out", "terminating_element": null, "segregated_element": null, "method": "Periodic cells of alternating semiconductor and contact, each with two interfaces and its own orientation of the contact, which takes the strain. The learned potential PET-MAD chose each cell's endings and arrangement. Our DFT code then relaxed all but the semiconductor's middle in r²SCAN (PAW, 480 eV). A barrier joins r²SCAN's Fermi level to the bulk's HSE06 band edges through the electrostatic potential in that middle, with spin–orbit coupling in the valence edge. It and the interface energy are means of the cell's two interfaces. The interface energy is against the bulk semiconductor and the strained contact, whose strain energy is the learned potential's, at the chemical potentials given, which are in the middle of any range that is left free, and against the pure element for any added atoms. That with no reservoir has each cell at the potentials that favour it least, of those that the two crystals allow. A relaxation has settled once its forces are under 0.12 eV/Å and the next step promises under 0.03 eV, or once they are under 0.35 eV/Å and two steps have gained under 0.03 eV.", "check_against_measurements": {"summary": "This method failed its comparison with measurements on such contacts. Against 47 published barriers of cleanly laid contacts on III–V crystals, nearly all pure metals and two on an antimony-covered face, it was 0.30 eV off (root mean square), and 0.19 eV too low on average. The difference between two contacts on one crystal was 0.22 eV off, which is worse than the 0.17 eV of predicting none, though the difference between two semiconductors under one metal did beat that. These compounds, the ordered alloys and interface energies are unchecked. So these values are this method's, and aren't known to be a real contact's.", "properties": {}}, "notes": ["every interface is clean and at 0 K; the search lets the outer 3 to 4 Å of each crystal mix, which for a reactive metal can take up most or all of the contact, as that may be only 11 Å thick", "the search is short and can miss the lowest arrangement, and the barriers have no image lowering or band bending", "the k-mesh is shifted to leave out the zone's centre, so states at a band's very edge aren't sampled; a negative barrier means that the Fermi level lies in the band, and its size is rough", "VASP supplied the band edges' small steps from the k-mesh to the true extrema, and the spin–orbit shift"], "caution": "Some of these results are doubtful; see the notes after them.", "electron_barrier_eV": 0.22, "hole_barrier_eV": 1.12, "hse06_band_gap_eV": 1.34, "interface_energy_J_per_m2": -0.33, "interface_energy_with_no_reservoir_J_per_m2": 0.41, "values_are": "means over the cells", "cells_without_a_result": 0, "barrier_standard_error_eV": 0.1, "barrier_standard_error_is": "from the 0.14 eV by which such a contact's cells usually scatter", "chemical_potentials_against_the_elements_eV": {"In": -0.38, "P": -0.38, "Sc": -0.7, "Ga": -0.7}, "cells": [{"contact_face": "(021)", "contact_strains_percent": [3.1, -2.0], "area_angstrom2": 104.6, "formula": "Ga32In48P56Sc41", "electron_barrier_eV": 0.17, "hole_barrier_eV": 1.17, "interface_energy_J_per_m2": -0.39, "k_mesh": [4, 2, 1], "largest_force_eV_per_angstrom": 0.092, "relaxation_settled": true, "thickest_mixed_layer_angstrom": 4.7, "contact_atoms": 73, "contact_atoms_over_3.6_angstrom_from_the_semiconductors": 38, "structure_from_the_learned_potential": {"lattice_angstrom": [[8.349, 0.0, 0.0], [0.0, 12.523, 0.0], [1.043, -0.707, 39.483]], "species": ["Sc", "Sc", "Sc", "Sc", "Sc", "Sc", "Sc", "Sc", "Ga", "Ga", "P", "Ga", "Ga", "Ga", "Ga", "Ga", "Ga", "Sc", "Sc", "Sc", "Sc", "Sc", "Sc", "Sc", "P", "P", "P", "P", "P", "P", "In", "Sc", "In", "In", "In", "In", "In", "P", "P", "P", "P", "P", "P", "In", "In", "In", "In", "In", "In", "P", "P", "P", "P", "P", "P", "In", "In", "In", "In", "In", "In", "P", "P", "P", "P", "P", "P", "In", "In", "In", "In", "In", "In", "P", "P", "P", "P", "P", "P", "In", "In", "In", "In", "In", "In", "P", "P", "P", "P", "P", "P", "In", "In", "In", "In", "In", "In", "P", "P", "P", "P", "P", "P", "In", "In", "In", "In", "In", "In", "P", "P", "P", "P", "P", "P", "In", "In", "In", "In", "In", "In", "Sc", "P", "P", "P", "P", "P", "P", "P", "Sc", "Sc", "Sc", "Sc", "Sc", "Sc", "Sc", "Sc", "Ga", "Ga", "Ga", "Ga", "Ga", "Ga", "Ga", "Ga", "Sc", "Sc", "Sc", "Sc", "Sc", "Sc", "Sc", "Sc", "Ga", "Ga", "Ga", "Ga", "Ga", "Ga", "Ga", "Ga", "Sc", "Sc", "Sc", "Sc", "Sc", "Sc", "Sc", "Sc", "Ga", "Ga", "Ga", "Ga", "Ga", "Ga", "Ga", "Ga"], "cartesian_positions_angstrom": [[1.12, 12.225, -16.743], [7.254, 6.067, -16.694], [1.034, 8.982, -16.73], [3.142, 6.099, -16.6], [7.37, 2.717, -16.581], [5.155, 12.264, -16.617], [5.176, 8.962, -16.6], [3.187, 2.758, -16.37], [7.292, 10.531, -15.546], [5.438, 4.322, -15.27], [0.855, 6.886, -15.273], [1.099, 4.402, -15.235], [3.052, 10.352, -15.296], [7.467, 0.457, -14.99], [3.083, 0.334, -14.739], [5.175, 6.891, -14.629], [7.542, 8.492, -14.061], [5.34, 1.657, -13.656], [2.529, 7.611, -13.459], [0.83, 11.065, -13.5], [5.297, 10.851, -13.456], [7.486, 5.845, -13.214], [0.365, 2.5, -13.151], [3.852, 4.416, -13.007], [2.881, 1.831, -12.813], [1.506, 5.164, -12.62], [7.204, 0.108, -12.65], [6.397, 3.621, -12.542], [2.931, 10.009, -12.354], [4.816, 6.729, -12.159], [6.782, 10.527, -10.718], [4.291, 8.735, -10.626], [7.01, 2.203, -10.359], [1.639, 2.012, -10.347], [1.328, 10.46, -10.285], [1.206, 6.136, -10.259], [6.629, 6.269, -10.167], [2.119, 8.281, -8.989], [6.39, 0.04, -9.042], [6.191, 8.447, -8.822], [2.045, 4.123, -8.88], [2.128, 12.487, -8.906], [6.24, 4.152, -8.802], [4.287, 12.54, -7.529], [4.129, 4.13, -7.398], [4.142, 8.321, -7.264], [0.026, 12.56, -7.416], [-0.018, 4.144, -7.327], [0.003, 8.385, -7.355], [4.175, 2.04, -5.931], [4.165, 6.207, -5.894], [4.174, 10.484, -5.939], [0.001, 2.069, -5.876], [0.006, 6.276, -5.918], [0.01, 10.471, -5.922], [6.262, 10.436, -4.428], [6.262, 2.087, -4.428], [6.262, 6.262, -4.428], [2.087, 10.436, -4.428], [2.087, 2.087, -4.428], [2.087, 6.262, -4.428], [6.262, 0.0, -2.952], [6.262, 4.174, -2.952], [6.262, 8.349, -2.952], [2.087, 0.0, -2.952], [2.087, 4.174, -2.952], [2.087, 8.349, -2.952], [0.0, 8.349, -1.476], [0.0, 12.524, -1.476], [0.0, 4.174, -1.476], [4.174, 8.349, -1.476], [4.174, 12.524, -1.476], [4.174, 4.174, -1.476], [0.0, 10.436, 0.0], [0.0, 2.087, 0.0], [0.0, 6.262, 0.0], [4.174, 10.436, 0.0], [4.174, 2.087, 0.0], [4.174, 6.262, 0.0], [2.087, 6.262, 1.476], [2.087, 10.436, 1.476], [2.087, 2.087, 1.476], [6.262, 6.262, 1.476], [6.262, 10.436, 1.476], [6.262, 2.087, 1.476], [2.087, 8.349, 2.952], [2.087, 0.0, 2.952], [2.087, 4.174, 2.952], [6.262, 8.349, 2.952], [6.262, 0.0, 2.952], [6.262, 4.174, 2.952], [4.174, 4.174, 4.428], [4.174, 8.349, 4.428], [4.174, 12.524, 4.428], [0.0, 4.174, 4.428], [0.0, 8.349, 4.428], [0.0, 0.0, 4.428], [4.151, 6.252, 5.996], [4.182, 10.423, 5.887], [4.184, 2.104, 5.904], [0.001, 6.263, 5.95], [0.007, 10.421, 5.875], [-0.002, 2.101, 5.897], [6.266, 2.125, 7.365], [6.277, 6.291, 7.432], [6.277, 10.472, 7.32], [2.09, 2.095, 7.343], [2.041, 6.29, 7.505], [2.087, 10.405, 7.326], [2.063, -0.001, 8.751], [6.31, 0.023, 8.79], [2.084, 8.42, 8.946], [1.963, 4.098, 8.938], [6.272, 8.417, 8.952], [6.355, 4.152, 8.989], [4.178, 12.099, 10.08], [4.126, 4.209, 10.206], [0.025, 12.194, 10.257], [4.047, 9.254, 10.414], [0.162, 9.301, 10.451], [0.018, 3.622, 10.627], [6.348, 7.057, 11.093], [4.21, 6.036, 12.011], [8.29, 5.724, 12.146], [0.003, 1.396, 12.172], [4.169, 0.788, 12.3], [4.187, 2.981, 12.528], [6.322, 9.24, 12.656], [2.104, 9.37, 12.715], [0.03, 11.074, 13.381], [2.159, 4.962, 13.538], [4.171, 11.06, 13.54], [6.174, 4.881, 13.639], [0.101, 7.841, 13.686], [4.141, 7.896, 13.736], [2.092, 1.57, 13.747], [6.262, 1.551, 13.744], [0.011, 3.171, 14.851], [6.298, 9.346, 15.034], [4.173, 3.159, 15.027], [2.088, 9.395, 15.086], [6.3, 11.84, 15.398], [2.078, 11.876, 15.427], [0.003, 5.62, 15.475], [4.162, 5.628, 15.497], [0.009, 0.91, 16.704], [2.076, 7.099, 16.687], [4.188, 0.87, 16.703], [6.269, 7.088, 16.689], [2.043, 3.774, 16.737], [6.314, 3.781, 16.747], [4.198, 10.087, 16.796], [0.004, 10.098, 16.8], [2.091, 11.646, 17.958], [6.283, 11.65, 17.941], [4.168, 5.286, 17.982], [0.009, 5.319, 18.004], [2.113, 1.571, 18.591], [6.263, 1.573, 18.584], [4.179, 7.774, 18.512], [-0.005, 7.798, 18.505], [2.099, 9.348, 19.673], [6.249, 9.344, 19.676], [4.187, 3.106, 19.812], [0.012, 3.119, 19.79], [2.094, 6.018, 19.834], [6.249, 6.004, 19.835], [4.196, 12.295, 19.833], [0.01, 12.338, 19.858], [2.153, 1.324, 21.119], [6.262, 1.327, 21.118], [4.183, 7.562, 21.03], [-0.041, 7.564, 21.004], [2.108, 3.787, 21.644], [6.248, 3.798, 21.662], [4.2, 10.026, 21.541], [-0.016, 10.048, 21.474]]}, "structure_relaxed_in_r2scan": {"lattice_angstrom": [[8.349, 0.0, 0.0], [0.0, 12.523, 0.0], [1.063, -0.674, 39.463]], "species": ["Sc", "Sc", "Sc", "Sc", "Sc", "Sc", "Sc", "Sc", "Ga", "Ga", "P", "Ga", "Ga", "Ga", "Ga", "Ga", "Ga", "Sc", "Sc", "Sc", "Sc", "Sc", "Sc", "Sc", "P", "P", "P", "P", "P", "P", "In", "Sc", "In", "In", "In", "In", "In", "P", "P", "P", "P", "P", "P", "In", "In", "In", "In", "In", "In", "P", "P", "P", "P", "P", "P", "In", "In", "In", "In", "In", "In", "P", "P", "P", "P", "P", "P", "In", "In", "In", "In", "In", "In", "P", "P", "P", "P", "P", "P", "In", "In", "In", "In", "In", "In", "P", "P", "P", "P", "P", "P", "In", "In", "In", "In", "In", "In", "P", "P", "P", "P", "P", "P", "In", "In", "In", "In", "In", "In", "P", "P", "P", "P", "P", "P", "In", "In", "In", "In", "In", "In", "Sc", "P", "P", "P", "P", "P", "P", "P", "Sc", "Sc", "Sc", "Sc", "Sc", "Sc", "Sc", "Sc", "Ga", "Ga", "Ga", "Ga", "Ga", "Ga", "Ga", "Ga", "Sc", "Sc", "Sc", "Sc", "Sc", "Sc", "Sc", "Sc", "Ga", "Ga", "Ga", "Ga", "Ga", "Ga", "Ga", "Ga", "Sc", "Sc", "Sc", "Sc", "Sc", "Sc", "Sc", "Sc", "Ga", "Ga", "Ga", "Ga", "Ga", "Ga", "Ga", "Ga"], "cartesian_positions_angstrom": [[1.115, 12.234, -16.711], [7.258, 6.071, -16.714], [1.018, 8.982, -16.746], [3.122, 6.072, -16.625], [7.326, 2.706, -16.59], [5.129, 12.285, -16.591], [5.175, 8.956, -16.608], [3.158, 2.736, -16.377], [7.272, 10.563, -15.545], [5.361, 4.316, -15.321], [0.886, 6.872, -15.309], [1.023, 4.372, -15.292], [3.048, 10.337, -15.292], [7.446, 0.463, -14.958], [3.054, 0.34, -14.698], [5.204, 6.853, -14.694], [7.534, 8.457, -14.17], [5.338, 1.695, -13.671], [2.582, 7.664, -13.518], [0.825, 11.038, -13.501], [5.284, 10.898, -13.454], [7.485, 5.819, -13.238], [0.406, 2.485, -13.163], [3.91, 4.461, -12.995], [2.917, 1.885, -12.772], [1.555, 5.291, -12.626], [7.218, 0.122, -12.631], [6.426, 3.612, -12.517], [2.928, 10.013, -12.346], [4.903, 6.793, -12.194], [6.776, 10.535, -10.731], [4.301, 8.728, -10.631], [7.026, 2.183, -10.379], [1.632, 2.026, -10.342], [1.324, 10.429, -10.295], [1.228, 6.106, -10.248], [6.653, 6.277, -10.167], [2.1, 8.265, -8.982], [6.372, 0.037, -9.032], [6.198, 8.452, -8.82], [2.039, 4.11, -8.838], [2.115, 12.475, -8.91], [6.244, 4.142, -8.808], [4.275, 12.535, -7.529], [4.145, 4.124, -7.397], [4.144, 8.316, -7.279], [0.02, 12.556, -7.427], [-0.031, 4.142, -7.32], [0.001, 8.387, -7.366], [4.173, 2.037, -5.919], [4.164, 6.208, -5.888], [4.17, 10.477, -5.931], [-0.002, 2.061, -5.866], [0.006, 6.282, -5.907], [0.007, 10.471, -5.912], [6.262, 10.436, -4.428], [6.262, 2.087, -4.428], [6.262, 6.262, -4.428], [2.087, 10.436, -4.428], [2.087, 2.087, -4.428], [2.087, 6.262, -4.428], [6.262, 0.0, -2.952], [6.262, 4.174, -2.952], [6.262, 8.349, -2.952], [2.087, 0.0, -2.952], [2.087, 4.174, -2.952], [2.087, 8.349, -2.952], [0.0, 8.349, -1.476], [0.0, 12.524, -1.476], [0.0, 4.174, -1.476], [4.174, 8.349, -1.476], [4.174, 12.524, -1.476], [4.174, 4.174, -1.476], [0.0, 10.436, 0.0], [0.0, 2.087, 0.0], [0.0, 6.262, 0.0], [4.174, 10.436, 0.0], [4.174, 2.087, 0.0], [4.174, 6.262, 0.0], [2.087, 6.262, 1.476], [2.087, 10.436, 1.476], [2.087, 2.087, 1.476], [6.262, 6.262, 1.476], [6.262, 10.436, 1.476], [6.262, 2.087, 1.476], [2.087, 8.349, 2.952], [2.087, 0.0, 2.952], [2.087, 4.174, 2.952], [6.262, 8.349, 2.952], [6.262, 0.0, 2.952], [6.262, 4.174, 2.952], [4.174, 4.174, 4.428], [4.174, 8.349, 4.428], [4.174, 12.524, 4.428], [0.0, 4.174, 4.428], [0.0, 8.349, 4.428], [0.0, 0.0, 4.428], [4.145, 6.246, 5.983], [4.181, 10.428, 5.888], [4.178, 2.097, 5.898], [0.005, 6.261, 5.938], [0.006, 10.425, 5.875], [-0.006, 2.095, 5.893], [6.259, 2.089, 7.375], [6.278, 6.288, 7.438], [6.277, 10.46, 7.343], [2.087, 2.07, 7.36], [2.038, 6.294, 7.517], [2.085, 10.399, 7.354], [2.066, -0.013, 8.787], [6.305, 0.003, 8.82], [2.09, 8.414, 8.951], [1.956, 4.092, 8.932], [6.288, 8.412, 8.931], [6.346, 4.132, 8.968], [4.179, 11.987, 10.118], [4.129, 4.193, 10.21], [0.024, 12.105, 10.3], [4.061, 9.13, 10.492], [0.186, 9.209, 10.548], [-0.001, 3.658, 10.628], [6.347, 7.085, 11.102], [4.202, 6.049, 12.017], [8.291, 5.746, 12.14], [0.009, 1.448, 12.142], [4.176, 0.786, 12.306], [4.18, 2.996, 12.519], [6.319, 9.316, 12.677], [2.095, 9.404, 12.697], [0.017, 11.079, 13.382], [2.175, 5.015, 13.541], [4.193, 11.044, 13.495], [6.159, 4.923, 13.64], [0.077, 7.864, 13.669], [4.156, 7.926, 13.724], [2.115, 1.582, 13.728], [6.248, 1.568, 13.714], [0.016, 3.161, 14.804], [6.297, 9.37, 15.042], [4.179, 3.169, 15.024], [2.077, 9.384, 15.062], [6.301, 11.871, 15.389], [2.074, 11.88, 15.404], [0.001, 5.617, 15.439], [4.155, 5.625, 15.491], [0.014, 0.918, 16.679], [2.072, 7.11, 16.656], [4.181, 0.895, 16.689], [6.274, 7.1, 16.669], [2.032, 3.786, 16.727], [6.338, 3.786, 16.734], [4.191, 10.094, 16.776], [0.005, 10.098, 16.799], [2.093, 11.642, 17.936], [6.281, 11.65, 17.931], [4.182, 5.304, 17.97], [0.01, 5.352, 17.966], [2.101, 1.569, 18.57], [6.264, 1.573, 18.564], [4.178, 7.798, 18.493], [-0.005, 7.817, 18.496], [2.1, 9.369, 19.649], [6.249, 9.374, 19.653], [4.18, 3.114, 19.74], [0.002, 3.126, 19.731], [2.09, 6.035, 19.827], [6.271, 6.021, 19.843], [4.193, 12.313, 19.831], [0.006, 12.345, 19.853], [2.144, 1.34, 21.101], [6.255, 1.344, 21.105], [4.189, 7.589, 21.007], [-0.028, 7.608, 20.985], [2.1, 3.795, 21.591], [6.254, 3.822, 21.616], [4.202, 10.053, 21.549], [-0.014, 10.082, 21.47]]}}, {"contact_face": "(110)", "contact_strains_percent": [2.3, -3.5], "area_angstrom2": 104.6, "formula": "Ga30In48P54Sc41", "electron_barrier_eV": 0.26, "hole_barrier_eV": 1.07, "interface_energy_J_per_m2": -0.27, "rough_electron_barriers_at_the_semiconductors_upper_and_lower_faces_from_the_field_in_its_middle_eV": [0.15, 0.38], "k_mesh": [4, 2, 1], "largest_force_eV_per_angstrom": 0.074, "relaxation_settled": true, "thickest_mixed_layer_angstrom": 2.1, "contact_atoms": 71, "contact_atoms_over_3.6_angstrom_from_the_semiconductors": 50, "structure_from_the_learned_potential": {"lattice_angstrom": [[4.174, 8.349, 0.0], [-8.349, 8.349, 0.0], [-4.023, 2.607, 38.754]], "species": ["Ga", "Ga", "Ga", "Ga", "Ga", "Ga", "Ga", "Ga", "Ga", "Ga", "Sc", "Sc", "Sc", "Sc", "Sc", "Sc", "Sc", "Sc", "Sc", "Sc", "P", "P", "P", "P", "P", "P", "In", "In", "In", "In", "In", "In", "P", "P", "P", "P", "P", "P", "In", "In", "In", "In", "In", "In", "P", "P", "P", "P", "P", "P", "In", "In", "In", "In", "In", "In", "P", "P", "P", "P", "P", "P", "In", "In", "In", "In", "In", "In", "P", "P", "P", "P", "P", "P", "In", "In", "In", "In", "In", "In", "P", "P", "P", "P", "P", "P", "In", "In", "In", "In", "In", "In", "P", "P", "P", "P", "P", "P", "In", "In", "In", "In", "In", "In", "P", "P", "P", "P", "P", "P", "In", "In", "In", "In", "In", "In", "Sc", "P", "P", "P", "P", "P", "P", "Sc", "Sc", "Sc", "Sc", "Sc", "Sc", "Sc", "Sc", "Sc", "Sc", "Ga", "Ga", "Ga", "Ga", "Ga", "Ga", "Ga", "Ga", "Ga", "Ga", "Sc", "Sc", "Sc", "Sc", "Sc", "Sc", "Sc", "Sc", "Sc", "Sc", "Ga", "Ga", "Ga", "Ga", "Ga", "Ga", "Ga", "Ga", "Ga", "Ga", "Sc", "Sc", "Sc", "Sc", "Sc", "Sc", "Sc", "Sc", "Sc", "Sc"], "cartesian_positions_angstrom": [[-3.949, 14.79, -15.868], [-1.458, 9.788, -15.855], [-2.294, 3.112, -15.85], [1.03, 4.788, -15.82], [-4.802, 8.099, -15.825], [-0.46, 12.036, -15.138], [-3.83, 10.318, -15.141], [2.039, 6.983, -15.084], [-7.154, 8.611, -15.04], [-1.352, 5.308, -15.009], [0.003, 2.72, -14.186], [0.824, 9.444, -14.144], [-5.034, 12.788, -14.131], [-2.598, 7.768, -14.079], [-5.817, 6.114, -14.059], [-2.154, 11.157, -13.149], [-5.333, 9.378, -13.022], [0.427, 6.01, -13.002], [3.718, 7.617, -12.961], [-2.923, 4.14, -12.905], [-6.563, 11.594, -12.481], [-1.465, 1.678, -12.44], [-0.825, 8.527, -12.429], [-3.389, 13.634, -12.355], [-4.022, 6.574, -12.135], [-0.354, 10.457, -11.486], [-1.616, 6.328, -10.641], [1.866, 6.276, -10.478], [-6.036, 6.175, -10.459], [-5.635, 10.712, -10.213], [-2.669, 10.397, -10.111], [1.896, 10.335, -10.052], [-6.292, 8.392, -9.089], [-2.109, 4.248, -8.938], [-2.123, 8.222, -8.881], [-2.035, 12.563, -8.814], [2.158, 4.333, -8.768], [2.041, 8.221, -8.748], [0.044, 0.02, -7.437], [-0.023, 4.153, -7.423], [-0.09, 8.32, -7.335], [0.05, 12.516, -7.362], [-4.236, 8.278, -7.448], [-4.114, 12.609, -7.294], [0.01, 2.082, -5.93], [-0.012, 6.219, -5.898], [-0.001, 10.427, -5.9], [-4.186, 6.255, -5.897], [-4.174, 10.408, -5.956], [-4.155, 14.691, -5.873], [-6.262, 6.262, -4.428], [-6.262, 10.436, -4.428], [2.087, 6.262, -4.428], [-2.087, 2.087, -4.428], [-2.087, 6.262, -4.428], [-2.087, 10.436, -4.428], [-6.262, 8.349, -2.952], [2.087, 4.174, -2.952], [2.087, 8.349, -2.952], [-2.087, 4.174, -2.952], [-2.087, 8.349, -2.952], [-2.087, 12.524, -2.952], [0.0, 12.524, -1.476], [-4.174, 8.349, -1.476], [-4.174, 12.524, -1.476], [0.0, 0.0, -1.476], [0.0, 4.174, -1.476], [0.0, 8.349, -1.476], [-4.174, 6.262, 0.0], [-4.174, 10.436, 0.0], [-4.174, 14.611, 0.0], [0.0, 2.087, 0.0], [0.0, 6.262, 0.0], [0.0, 10.436, 0.0], [-2.087, 2.087, 1.476], [-2.087, 6.262, 1.476], [-2.087, 10.436, 1.476], [-2.087, 14.611, 1.476], [-6.262, 10.436, 1.476], [2.087, 6.262, 1.476], [-2.087, 4.174, 2.952], [-2.087, 8.349, 2.952], [-2.087, 12.524, 2.952], [-6.262, 8.349, 2.952], [2.087, 4.174, 2.952], [2.087, 8.349, 2.952], [0.0, 0.0, 4.428], [0.0, 4.174, 4.428], [0.0, 8.349, 4.428], [-4.174, 4.174, 4.428], [-4.174, 8.349, 4.428], [-4.174, 12.524, 4.428], [-0.056, 2.078, 5.93], [0.013, 6.269, 5.906], [-0.024, 10.453, 5.934], [-4.105, 6.253, 5.906], [-4.154, 10.427, 5.94], [-4.198, 14.609, 5.874], [-2.077, 14.616, 7.229], [-6.286, 10.445, 7.341], [2.098, 6.431, 7.387], [-2.147, 2.138, 7.458], [-2.034, 6.225, 7.437], [-2.083, 10.39, 7.447], [1.898, 4.257, 8.704], [-1.808, 8.289, 8.929], [-6.187, 8.257, 8.829], [2.162, 8.437, 8.982], [-2.202, 4.194, 9.019], [-2.182, 12.641, 8.912], [-4.487, 12.39, 10.194], [-3.935, 8.217, 10.24], [-0.017, 3.524, 10.268], [0.081, 0.679, 10.456], [-0.152, 12.106, 10.55], [0.228, 7.659, 10.595], [-2.445, 14.748, 10.652], [-4.495, 10.291, 11.487], [-4.578, 6.484, 12.176], [-4.104, 13.853, 12.376], [1.866, 10.244, 12.656], [0.775, 3.951, 12.685], [-1.488, 8.656, 12.712], [-6.426, 9.869, 13.048], [3.04, 7.92, 13.086], [-0.315, 6.264, 13.195], [-2.7, 10.992, 13.132], [-3.514, 4.228, 13.273], [-2.269, 14.424, 14.156], [-3.244, 7.657, 14.212], [-5.629, 12.864, 14.249], [0.223, 9.398, 14.408], [-0.717, 2.781, 14.422], [-7.699, 8.52, 15.193], [1.476, 6.88, 15.254], [-4.418, 10.172, 15.227], [-1.899, 5.223, 15.292], [-1.07, 11.856, 15.277], [-3.417, 12.422, 15.945], [-6.724, 10.772, 15.984], [-4.284, 5.732, 15.989], [-0.913, 7.374, 16.071], [2.486, 9.028, 16.09], [0.395, 4.852, 17.031], [-2.172, 9.838, 16.998], [-4.607, 14.857, 16.98], [-2.973, 3.18, 17.025], [-5.463, 8.173, 16.977], [-2.49, 6.326, 18.112], [-4.957, 11.355, 18.086], [0.873, 8.012, 18.111], [-1.644, 13.004, 18.091], [0.084, 1.353, 18.084], [-3.681, 8.767, 19.12], [2.18, 5.446, 19.126], [-0.355, 10.435, 19.116], [-7.002, 7.104, 19.108], [-1.171, 3.766, 19.13], [-6.039, 9.35, 19.8], [-0.208, 6.003, 19.809], [-2.721, 11.009, 19.805], [3.15, 7.687, 19.793], [-3.56, 4.324, 19.798], [1.08, 3.43, 20.825], [-1.435, 8.433, 20.84], [-3.919, 13.452, 20.821], [1.922, 10.109, 20.815], [-4.757, 6.77, 20.843], [-1.774, 4.91, 21.906], [-4.273, 9.927, 21.947], [1.594, 6.613, 21.918], [-0.913, 11.598, 21.921], [-7.58, 8.285, 21.901]]}, "structure_relaxed_in_r2scan": {"lattice_angstrom": [[4.174, 8.349, 0.0], [-8.349, 8.349, 0.0], [-3.992, 2.562, 38.695]], "species": ["Ga", "Ga", "Ga", "Ga", "Ga", "Ga", "Ga", "Ga", "Ga", "Ga", "Sc", "Sc", "Sc", "Sc", "Sc", "Sc", "Sc", "Sc", "Sc", "Sc", "P", "P", "P", "P", "P", "P", "In", "In", "In", "In", "In", "In", "P", "P", "P", "P", "P", "P", "In", "In", "In", "In", "In", "In", "P", "P", "P", "P", "P", "P", "In", "In", "In", "In", "In", "In", "P", "P", "P", "P", "P", "P", "In", "In", "In", "In", "In", "In", "P", "P", "P", "P", "P", "P", "In", "In", "In", "In", "In", "In", "P", "P", "P", "P", "P", "P", "In", "In", "In", "In", "In", "In", "P", "P", "P", "P", "P", "P", "In", "In", "In", "In", "In", "In", "P", "P", "P", "P", "P", "P", "In", "In", "In", "In", "In", "In", "Sc", "P", "P", "P", "P", "P", "P", "Sc", "Sc", "Sc", "Sc", "Sc", "Sc", "Sc", "Sc", "Sc", "Sc", "Ga", "Ga", "Ga", "Ga", "Ga", "Ga", "Ga", "Ga", "Ga", "Ga", "Sc", "Sc", "Sc", "Sc", "Sc", "Sc", "Sc", "Sc", "Sc", "Sc", "Ga", "Ga", "Ga", "Ga", "Ga", "Ga", "Ga", "Ga", "Ga", "Ga", "Sc", "Sc", "Sc", "Sc", "Sc", "Sc", "Sc", "Sc", "Sc", "Sc"], "cartesian_positions_angstrom": [[-3.953, 14.787, -15.869], [-1.466, 9.799, -15.848], [-2.3, 3.113, -15.848], [1.008, 4.797, -15.805], [-4.81, 8.116, -15.8], [-0.462, 12.035, -15.135], [-3.83, 10.331, -15.123], [2.044, 6.982, -15.096], [-7.166, 8.603, -15.036], [-1.373, 5.317, -14.994], [0.005, 2.712, -14.195], [0.822, 9.428, -14.176], [-5.029, 12.784, -14.141], [-2.607, 7.746, -14.076], [-5.821, 6.096, -14.071], [-2.154, 11.166, -13.13], [-5.339, 9.341, -13.022], [0.446, 5.991, -13.012], [3.669, 7.613, -12.96], [-2.941, 4.112, -12.883], [-6.553, 11.578, -12.481], [-1.494, 1.71, -12.45], [-0.784, 8.528, -12.455], [-3.404, 13.662, -12.339], [-4.051, 6.606, -12.133], [-0.372, 10.458, -11.474], [-1.604, 6.333, -10.657], [1.861, 6.264, -10.479], [-6.03, 6.171, -10.443], [-5.634, 10.691, -10.217], [-2.672, 10.403, -10.11], [1.896, 10.346, -10.049], [-6.293, 8.382, -9.076], [-2.105, 4.249, -8.929], [-2.114, 8.222, -8.885], [-2.042, 12.553, -8.79], [2.161, 4.323, -8.772], [2.05, 8.219, -8.755], [0.044, 0.022, -7.432], [-0.019, 4.153, -7.424], [-0.08, 8.325, -7.339], [0.055, 12.507, -7.358], [-4.228, 8.273, -7.454], [-4.118, 12.616, -7.29], [0.007, 2.086, -5.922], [-0.01, 6.222, -5.895], [-0.0, 10.421, -5.888], [-4.184, 6.252, -5.892], [-4.174, 10.409, -5.95], [-4.158, 14.693, -5.864], [-6.262, 6.262, -4.428], [-6.262, 10.436, -4.428], [2.087, 6.262, -4.428], [-2.087, 2.087, -4.428], [-2.087, 6.262, -4.428], [-2.087, 10.436, -4.428], [-6.262, 8.349, -2.952], [2.087, 4.174, -2.952], [2.087, 8.349, -2.952], [-2.087, 4.174, -2.952], [-2.087, 8.349, -2.952], [-2.087, 12.524, -2.952], [0.0, 12.524, -1.476], [-4.174, 8.349, -1.476], [-4.174, 12.524, -1.476], [0.0, 0.0, -1.476], [0.0, 4.174, -1.476], [0.0, 8.349, -1.476], [-4.174, 6.262, 0.0], [-4.174, 10.436, 0.0], [-4.174, 14.611, 0.0], [0.0, 2.087, 0.0], [0.0, 6.262, 0.0], [0.0, 10.436, 0.0], [-2.087, 2.087, 1.476], [-2.087, 6.262, 1.476], [-2.087, 10.436, 1.476], [-2.087, 14.611, 1.476], [-6.262, 10.436, 1.476], [2.087, 6.262, 1.476], [-2.087, 4.174, 2.952], [-2.087, 8.349, 2.952], [-2.087, 12.524, 2.952], [-6.262, 8.349, 2.952], [2.087, 4.174, 2.952], [2.087, 8.349, 2.952], [0.0, 0.0, 4.428], [0.0, 4.174, 4.428], [0.0, 8.349, 4.428], [-4.174, 4.174, 4.428], [-4.174, 8.349, 4.428], [-4.174, 12.524, 4.428], [-0.051, 2.082, 5.926], [0.004, 6.269, 5.908], [-0.027, 10.453, 5.931], [-4.106, 6.253, 5.906], [-4.162, 10.43, 5.934], [-4.201, 14.615, 5.871], [-2.078, 14.615, 7.24], [-6.284, 10.45, 7.358], [2.096, 6.419, 7.386], [-2.144, 2.137, 7.462], [-2.043, 6.228, 7.457], [-2.093, 10.384, 7.451], [1.893, 4.264, 8.72], [-1.814, 8.297, 8.95], [-6.183, 8.263, 8.828], [2.172, 8.428, 8.962], [-2.218, 4.188, 9.032], [-2.204, 12.641, 8.918], [-4.493, 12.398, 10.215], [-3.943, 8.201, 10.272], [-0.034, 3.494, 10.27], [0.076, 0.664, 10.443], [-0.198, 12.087, 10.552], [0.274, 7.737, 10.621], [-2.447, 14.764, 10.672], [-4.513, 10.285, 11.519], [-4.578, 6.46, 12.195], [-4.089, 13.847, 12.398], [1.928, 10.223, 12.649], [0.727, 3.997, 12.692], [-1.51, 8.695, 12.738], [-6.534, 9.927, 12.989], [3.041, 7.907, 13.09], [-0.326, 6.319, 13.191], [-2.68, 11.026, 13.102], [-3.486, 4.22, 13.263], [-2.278, 14.445, 14.19], [-3.275, 7.684, 14.205], [-5.644, 12.888, 14.258], [0.233, 9.431, 14.423], [-0.734, 2.806, 14.477], [-7.696, 8.518, 15.202], [1.478, 6.891, 15.263], [-4.424, 10.181, 15.223], [-1.912, 5.241, 15.294], [-1.057, 11.87, 15.266], [-3.415, 12.418, 15.932], [-6.724, 10.775, 15.956], [-4.288, 5.741, 15.988], [-0.903, 7.391, 16.057], [2.479, 9.046, 16.101], [0.391, 4.863, 17.011], [-2.164, 9.85, 16.966], [-4.617, 14.853, 16.954], [-2.979, 3.186, 17.0], [-5.467, 8.181, 16.965], [-2.474, 6.332, 18.09], [-4.951, 11.357, 18.08], [0.885, 8.001, 18.108], [-1.638, 13.008, 18.085], [0.093, 1.343, 18.074], [-3.669, 8.761, 19.091], [2.182, 5.434, 19.1], [-0.347, 10.422, 19.084], [-6.993, 7.093, 19.088], [-1.158, 3.751, 19.087], [-6.025, 9.34, 19.768], [-0.21, 5.982, 19.794], [-2.708, 10.994, 19.788], [3.166, 7.667, 19.779], [-3.541, 4.306, 19.78], [1.09, 3.397, 20.785], [-1.422, 8.402, 20.795], [-3.91, 13.436, 20.771], [1.946, 10.08, 20.77], [-4.733, 6.739, 20.788], [-1.756, 4.878, 21.885], [-4.248, 9.889, 21.919], [1.608, 6.565, 21.879], [-0.874, 11.57, 21.89], [-7.553, 8.256, 21.859]]}}], "notes_on_the_results": {"notes": ["in cells 1 and 2 the two interfaces together are rich in the semiconductor's anions, as the search could choose among a face's endings and add atoms; a real contact with fewer to draw on could have another barrier", "in all of its cells the two crystals have mixed, so the interface isn't abrupt: the barrier there is that of the mixed layer found, and not of the contact's own crystal and face, and the interface energy includes the heat of that reaction, as far as this thin cell and short search let it go", "the search could add or remove atoms at the chemical potentials given, as if from a reservoir, and the interface energy includes what that gained; had the two crystals been their only source, with pure elements left over, the same cells would give 0.41 J/m², or less if those elements reacted in turn"]}, "run_times": ["structure search with the learned potential PET-MAD, 3 runs (170 to 177 atoms): 593 to 947 s each on 16 vCPUs (AMD EPYC, Intel Xeon).", "r²SCAN relaxation in our DFT code, 2 runs (173 to 177 atoms): 194 to 261 s each on 16 vCPUs (AMD EPYC).", "r²SCAN single point in our DFT code (177 atoms): 187 s on 60 vCPUs (AMD EPYC).", "r²SCAN single point in our DFT code (173 atoms): 65 s on 60 vCPUs (AMD EPYC)."]}